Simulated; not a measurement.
{"formula": "Cu3NiS4", "space_group": "I-42m", "property": "optical response and colour of a metal", "method": {"name": "r²SCAN", "program": "dft", "known_error": "In our tests on 21 metals, its reflectance near 633 nm missed the measured one by 4 percentage points in the median, but by 19 to 28 in copper, TiN and AuAl₂, and in an earlier test by 38 in VN."}, "notes": ["The spectrum is that of independent particles, without local fields or spin–orbit coupling. The free electrons' damping isn't calculated, but taken as 0.1 eV. The transitions between bands are smeared by 0.1 eV, and their lifetimes, which would smooth peaks and dips, are left out.", "A reflectance is a flat surface's at normal incidence, and the colour is that of its mirror reflection in daylight. They and ε are means over polarisations. The film is free-standing and has that mean ε, and the sunlight is AM1.5G. The sphere is far smaller than the wavelength, and a value for a range is a mean over photon energy.", "r²SCAN puts the filled d bands of Cu too high, so any transitions from them begin too low, in a true metal by some tenths of an eV. These are the figures of the magnetic order that is given, and can change much with that order. The plasma energy and colour can be far off if the moments are false.", "The lowest plasmon is taken as the first energy at which ε₁ rises through zero with an ε₂ under 2, or under 5 if that zero is sharp. The strongest peak of energy loss can lie far higher.", "The remaining notes are on the crystal's structure and ground state.", "Without a U, r²SCAN can turn an insulating sulfide or selenide with moments into a metal, as r²SCAN did GaV₄S₈ in our tests, though most such metals had no gap in HSE06 either.", "r²SCAN can give a metal moments that are too large, or that the real one lacks, and can choose the wrong order."], "caution": "The crystal's structure or ground state is in some doubt; see the notes after the results.", "structure": {"cell": {"a": 5.167, "c": 10.228}, "sites": [["Cu", "2a", 0, 0, 0], ["Cu", "4d", 0, 0.5, 0.25], ["Ni", "2b", 0, 0, 0.5], ["S", "8i", 0.2443, 0.2443, 0.3776]], "relaxed_in": "r²SCAN", "starting_structure": "a calculated one from the Alexandria database"}, "values": {"unscreened_plasma_energy_of_free_electrons_eV": 4.03, "least_unscreened_plasma_energy_over_polarisations_eV": 3.95, "polarisation_of_plasmon_and_onset": "none, as they are those of the mean ε", "lowest_plasmon_eV": 3.28, "interband_onset_eV": null, "width_of_clear_window_above_plasmon_eV": 0.0, "reflectance_percent": {"450 nm": 23, "550 nm": 66, "633 nm": 78, "650 nm": 79}, "permittivity_at_633_nm": {"ε1": -6.6, "ε2": 2.7}, "interband_ε2": {"0.5 eV": 51, "0.75 eV": 48, "1 eV": 27, "1.25 eV": 12, "1.5 eV": 5.8, "2 eV": 2.3, "3 eV": 2.7, "5 eV": 1.7}, "plasmonic_quality_−ε1/ε2_at_633_nm": 2.4, "colour_CIELAB": {"L*": 83, "a*": 1, "b*": 47, "C*": 47}, "sunlight_absorbed_by_an_opaque_piece_percent": 33, "daylight_through_a_10_nm_film_percent": 77, "width_of_hyperbolic_range_eV": 0.0, "absorption_of_a_small_sphere_in_water_um2_per_um3": {"400 to 700 nm": 56, "700 to 1350 nm": 4.9}, "mean_interband_ε2_from_800_to_2500_nm": 29}, "ground_state": {"method": "r²SCAN", "program": "dft", "energy_above_hull_meV_per_atom": 21, "magnetic_order": "ferromagnetic", "kind_of_order_is_decided_in_this_method": false}, "notes_on_the_results": {"notes": ["The free electrons' plasma energy is 4.03 eV (4.1 across c and 3.9 along c). The mean ε₁ first rises through zero at 2.61 eV, but with an ε₂ of 2.2 that is too damped to count as a plasmon. With such a loss a zero counts only if its width is under a fifth of its energy, and this one's width is 0.92 eV. The lowest zero that is sharp, or has little loss, is the plasmon at 3.28 eV. By axis, the lowest plasmons are: none under 8 eV (a zero at 2.59 eV is too damped) across c and 3.35 eV along c.", "Up to 8 eV, the mean ε₂ of the transitions between bands has local peaks of 2.9 at 2.9 eV and 11 at 6.4 eV. It is already over 1 at 0.3 eV, the lowest energy that is looked at, so no onset is given. But it falls under 1 higher up. Counting only energies below 5 eV, it stays there longest from 3.56 eV, and that stretch ends at 4.13 eV. It is over 1 at the plasmon, so no clear window, in which it would stay under 1, opens there.", "Between 0.5 and 5 eV, a small sphere of it in water absorbs with its most prominent peak at 2.24 eV, where its cross-section for each volume is 132 μm² per μm³ and ε is −3.2 + 1.7i for the polarisation that absorbs most. The sphere's plasmon needs ε₁ near −3.5 and a small ε₂.", "From 2.59 eV to 3.14 eV, ε₁ is negative for one polarisation and positive for another, and that is the widest of several such stretches. But to count as hyperbolic it has to be larger in size than ε₂ in both, and no such range is 0.05 eV wide. Within that stretch it comes nearest at 2.62 eV, where ε is 0.17 + 2.3i across c and −0.19 + 2.3i along c.", "The remaining notes are on the crystal's structure and ground state.", "The magnetic order is undecided, since the lowest states are too close to rank with confidence."]}, "run_times": {"this_property": ["r²SCAN single point with independent-particle optics (8 atoms, 768 k-points, 384-point k-mesh for the optics, 98 bands, k·p interpolation between the k-points, spin-polarised): 71 s on 16 vCPUs (AMD EPYC)."]}}